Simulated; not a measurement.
{"formula": "Er2SiO4Se", "space_group": "Pbcm", "property": "band gap under pressure", "method": {"name": "r²SCAN, from cells of slightly less and more volume with the shape and atoms relaxed, at 0 K", "program": "our DFT code", "known_error": "In our tests of r²SCAN on nine mostly stiff crystals without moments, the gap's dE/d ln V was on average 1.0 eV from the measured one and its dE/dP 7 meV per GPa, though a soft crystal's error per GPa can be many times that; none of those tests used our PAW files with 4f in the core."}, "notes": ["The remaining notes are on the crystal's structure and ground state.", "Er is calculated as trivalent, with its 4f electrons held in the core, so their moment and levels are left out. Its PAW file is pslibrary's, regenerated with an added f projector that was set by agreement with VASP.", "The gap in r²SCAN is usually too narrow, but the 4f levels that are left out, above all Pr's and Tb's, can really lie inside a wide gap, and make the real one narrower still."], "caution": "Some of these results are doubtful; see the notes after them.", "structure": {"cell": {"a": 5.948, "b": 6.859, "c": 10.692}, "sites": [["Er", "4c", 0.1079, 0.25, 0], ["Er", "4d", 0.368, 0.5272, 0.25], ["Si", "4c", 0.6126, 0.25, 0], ["O", "8e", 0.2229, 0.5674, 0.0317], ["O", "8e", 0.4446, 0.2414, 0.6212], ["Se", "4d", 0.0751, 0.871, 0.25]], "relaxed_in": "r²SCAN", "starting_structure": "a calculated one from the Materials Project"}, "values": {"gap_slope_with_pressure_meV_per_GPa": null, "gap_slope_with_log_volume_eV": null, "least_direct_gap_slope_with_log_volume_eV": null, "hydrostatic_bulk_modulus_GPa": 124}, "ground_state": {"method": "r²SCAN", "program": "our DFT code", "energy_above_hull_meV_per_atom": 2, "band_gap_eV": 3.22, "magnetic_order_without_4f_moments": "none"}, "notes_on_the_results": {"notes": ["With 2% less and more volume (steps of 0.02 in ln V), and the shape and atoms relaxed, the pressure changes by +2.62 and −2.35 GPa, which is a bulk modulus of 124 GPa. Each 1% of volume changes a by 0.37%, b by 0.27% and c by 0.36%.", "The r²SCAN gap changes by +69 meV when squeezed and by −142 meV when stretched. Those make no single slope. The squeezed side alone gives a dE/d ln V of −3.46 eV and the stretched side −7.10, and neither counts as a result.", "The least direct gap changes by +69 meV when squeezed and by −142 meV when stretched. Those make no single slope. The squeezed side alone gives a dE/d ln V of −3.46 eV and the stretched side −7.10, and neither counts as a result."]}, "run_times": {"this_property": ["Our DFT code, r²SCAN relaxation in a fixed cell, 6 runs (32 atoms, 90 k-points): from 18 s (2 steps) to 51 s (5 steps) on 16 vCPUs, summing to 3.3 min.", "Our DFT code, r²SCAN single point with band energies, 3 runs (32 atoms, 24 k-points, bands at 28 k-points): 12 to 20 s each on 16 vCPUs, summing to 51 s.", "Together these used 67 vCPU-minutes."]}}